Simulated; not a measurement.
{"formula": "Si2Se3S", "space_group": "Cm", "property": "point defect", "of": {"defect": "Se on S's site"}, "method": {"name": "HSE06 supercell at one k-point, with the atoms held where r²SCAN+rVV10 left them after a search in PBEsol, and corrected for its size", "program": "VASP 6.6.1, with our DFT code for the band gap and the permittivities, and pydefect 0.10.1 for the correction", "known_error": "This sort of defect wasn't checked systematically, but donors' levels deeper than 0.1 eV were 0.3 eV from measured ones on average, and anion vacancies' 0.5 eV."}, "notes": ["Charges from +2 to −2 were calculated, in a supercell of 48 atoms whose images lie 11.5 Å apart. There, at one mean-value k-point, away from Γ, VASP relaxed 14 defect structures with PBEsol, and then, with r²SCAN+rVV10, the best at each charge that the defect held. A relaxation stops, often at its first step in the second functional, once it is predicted to gain under 4 meV more in the first or 8 meV in the second, and that gain is counted. One that runs out of steps may have up to 50 meV left. The size correction (after Kumagai and Oba) uses a static permittivity of 4.0 to 8.8 by axis.", "VASP then ran HSE06 on one of the defect's structures and on the perfect cell, with the atoms held. Those are the states that were stable in r²SCAN or might become so, and the hybrid hasn't tested any other charge. The valence-band top is the perfect cell's highest level, moved by r²SCAN's step from its k-point to the true top, and the gap of 2.9 eV is HSE06's by our DFT code.", "An electron that might trap itself beside it wasn't sought. Only the nearest neighbours are listed, so longer bonds may be left out.", "The remaining notes are on the crystal's structure and ground state.", "The gap in r²SCAN+rVV10 is typically 20 to 30% too narrow, by our tests."], "caution": "Some of these results are doubtful; see the notes after them.", "values": {"host_band_gap_eV": 2.89, "stable_charges": [0], "transition_levels": []}, "structure": {"cell": {"a": 11.293, "b": 5.759, "c": 5.856, "beta": 121.02}, "sites": [["Si", "4b", 0, 0.2467, 0], ["Se", "2a", 0.1249, 0, 0.3472], ["Se", "2a", 0.3727, 0, 0.0863], ["Se", "2a", 0.6225, 0, 0.9012], ["S", "2a", 0.8865, 0, 0.6876]], "relaxed_in": "r²SCAN+rVV10", "starting_structure": "a calculated one from the Open Quantum Materials Database"}, "ground_state": {"method": "r²SCAN+rVV10", "program": "our DFT code", "energy_above_hull_meV_per_atom": 17, "magnetic_order": "none"}, "notes_on_the_results": {"notes": ["The defect is neutral at every Fermi level, with no level found in the gap. No positive state was found to be stable in the gap. No negative state was found to be stable in the gap.", "Counting from the valence-band top, the study from r²SCAN+rVV10's energies, in the same gap, has no level in the gap.", "At a charge of 0, it has 2 Si at 2.28 Å, where S had 2 Si at 2.14 Å.", "HSE06 often makes so wide a gap too narrow, by a few tenths of an eV or, in the widest, by over 2 eV, so levels may lie further from one edge or both than is given, and one just inside the true gap may be missed."]}, "run_times": {"this_property": ["Our DFT code, r²SCAN single point, 2 runs (6 atoms): 9 s (60 k-points) and 13 s (245 k-points) on 4 vCPUs (AMD EPYC).", "Our DFT code, r²SCAN single point with band energies, 3 runs (6 atoms): from 8 s (60 k-points, bands at 15 k-points) to 16 s (60 k-points, bands at 118 k-points) on 4 vCPUs (AMD EPYC), summing to 36 s.", "Our DFT code, HSE06 single point with band energies (6 atoms, 60 k-points, bands at 3 k-points): 42 s on 16 vCPUs (AMD EPYC).", "Our DFT code, r²SCAN DFPT Γ-point phonons, permittivity and Born charges with their ground state (6 atoms, 120 k-points, further k-points of its own for the field's response): 22 s on 16 vCPUs (AMD EPYC).", "pydefect, finite-size charge corrections, 16 runs: 2 to 4 s each on 4 vCPUs (AMD EPYC), summing to 35 s.", "Its runs, timed or not, include those on the perfect crystal, and the semilocal search for the defect's structures."]}}